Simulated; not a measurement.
{"material": "amorphous Hf₂Si₂O₅N₂", "defect": "interstitial C", "method": "These results are calculated by density functional theory, in the hybrid HSE06 unless a key names another functional. The film is modelled by 6 periodic cells, with no surface, which were chosen from 12 for a low energy, a wide gap and few dangling bonds. First the learned potential PET-MAD-S 1.6 quenched them from the melt at about 70 K/ps, with springs to keep hot anions from pairing. r²SCAN then aged each by keeping whichever of over 100 local disturbances lowered it, and r²SCAN+rVV10 relaxed it to zero stress. Plain r²SCAN then relaxed its atoms once more. Each site is a random hollow of a cell. The film only relaxes about the defect, and isn't melted or annealed with it, so an impurity that was there during growth may be bonded otherwise. The search can move the defect by a bond or more, and to another place at each charge. Our plane-wave PAW DFT code relaxed each charge at fixed volume and spin, first in r²SCAN (500 eV) from distorted starts and from the neighbouring charges' structures, and then in HSE06 (450 eV) from the best of those, at Γ. Spin–orbit coupling and zero-point motion are left out. Charged cells have Kumagai and Oba's correction, and vertical levels that of Gake et al., both in our own code, with the film's dielectric constants from perturbation theory in r²SCAN, at Γ in one to three of its cells.", "known_error": "In our tests, mostly on vacancies, H and main-group guests in oxides and nitrides, a site's thermodynamic level in HSE06 moved by 0.05 eV in VASP at the same structures (root mean square), by 0.2 in a cell four times as large, and by 0.2 with 60% more starts, which moved a mean of six sites by 0.1. Most hardly moved, and a few by 1 eV or more. Those starts moved HSE06's vertical levels by 0.4 eV, and formation energies in both HSE06 and r²SCAN by 0.2, apart from two sites in Si₃N₄. Where we compared them, HSE06's gaps of such cells lay from about 1.5 eV under measured ones (SiO₂ and AlN) to about 1 over (Nb₂O₅), so whether a level near an edge is in a real film's gap isn't settled.", "check_against_measurements": "We found no measured level of an identified defect in an amorphous nitride. In HSE06, eleven vertical levels in amorphous oxides were 0.9 eV from measured absorption, photoemission and detrapping energies (root mean square), which misses our bar of 0.6, though an absorption also has the attraction that these leave out. The error in a change was 1.2 eV, against 2.1 for predicting none. HSE06's thermodynamic levels in two silicate glasses failed against redox potentials in melts: under 80% of pairs were in order, and changes were worse than predicting none. A melt compensates each charge and these cells don't, and the errors follow the defect's charge, by about 1 eV for each unit.", "definitions": "A level is the Fermi level at which two relaxed charges are equal in energy, whatever barrier lies between them. A vertical level keeps the atoms of its first charge, and has no attraction between electron and hole. Each method's edges are its own highest filled and lowest empty levels of the same cell with nothing added. They can be tail states, and they and the film's own traps can lie on the miscoordinated atoms that a fast quench leaves. U is the level at which a charge gains an electron less that at which it loses one. It is given only at sites where every carrier is on or beside the defect, and the spin on the C changes in both steps with no bond between anions made or broken, so its mean needn't be the difference of the mean levels. A carrier counts as spread if under about half of it lies in a sphere of 15 atoms' volume. So small a cell can't hold a shallow, hydrogen-like state. A state with no unpaired electron is spin-restricted. Each method has its own state of each charge, which is the lowest that it found, except that one with a spread carrier has to be 0.7 eV lower to count, and one with a carrier trapped elsewhere 0.5 eV. Charges that weren't tried can be lower, as the film itself can trap further carriers. A bond is any contact within 0.45 Å of the covalent radii's sum that no third atom bridges at over 80°. Formation energies have the Fermi level at the method's own valence edge, and exchange atoms with graphite. They leave out what the glass itself gained, where undoing the defect shows a gain. If the C held all the change, its formal valence would be the charge. An atom's spin or share is that in its Voronoi cell.", "charges_tried": ["+3", "+2", "+1", "0", "−1", "−2", "−3"], "charges_left_out_as_too_large_for_the_cell": ["+4", "−4"], "site": "4 of 6", "place_angstrom": [2.27, 2.41, 4.19], "the_host_cells_atoms_by_number_of_bonds_in_r2scan": {"Hf": {"5": 7, "6": 10, "7": 2, "9": 1}, "N": {"3": 12, "4": 8}, "O": {"2": 21, "3": 29}, "Si": {"4": 19, "5": 1}}, "structure_before_relaxing_made_from_the_r2scan_host": {"lattice_angstrom": [[10.876, -0.064, -0.208], [-0.064, 11.077, -0.252], [-0.207, -0.256, 11.695]], "positions_angstrom": {"Hf1": [4.78, 10.76, 4.33], "Hf2": [4.6, 4.97, 7.13], "Hf3": [8.33, 6.34, 6.22], "Hf4": [5.16, 3.08, 9.85], "Hf5": [0.09, 10.51, 6.63], "Hf6": [8.18, 7.62, 2.85], "Hf7": [7.34, 10.61, 2.22], "Hf8": [6.65, -0.38, 10.93], "Hf9": [1.3, 1.28, 0.93], "Hf10": [2.22, 3.99, 10.44], "Hf11": [4.92, 8.63, 1.07], "Hf12": [3.78, 6.69, 9.64], "Hf13": [10.32, 2.46, 8.62], "Hf14": [0.69, 7.73, 10.58], "Hf15": [10.52, 0.1, 3.29], "Hf16": [7.01, 2.77, 0.82], "Hf17": [1.5, 6.82, 6.31], "Hf18": [8.03, 11.08, 7.68], "Hf19": [4.77, 5.28, 1.6], "Hf20": [4.99, 7.99, 6.64], "N21": [1.23, 8.74, 6.93], "N22": [5.94, 4.15, 11.49], "N23": [5.22, 6.91, -0.14], "N24": [10.38, 5.94, 6.03], "N25": [1.42, 2.44, 9.31], "N26": [2.34, 0.2, 10.92], "N27": [2.92, 3.88, 3.04], "N28": [2.6, 6.42, 4.58], "N29": [2.5, 8.68, 9.62], "N30": [9.64, 3.83, 10.02], "N31": [3.97, 4.68, 9.17], "N32": [8.99, 10.16, 6.06], "N33": [3.35, 6.75, 7.4], "N34": [7.63, 6.15, 10.36], "N35": [4.21, 8.77, 4.86], "N36": [0.73, 7.76, 0.91], "N37": [2.93, 9.2, 0.6], "N38": [7.1, 5.98, 1.68], "N39": [9.95, 5.52, 0.33], "N40": [0.99, 3.45, 0.55], "O41": [4.41, 1.54, 3.95], "O42": [8.0, 5.79, 4.16], "O43": [3.06, 1.56, 1.74], "O44": [8.05, 7.36, 7.91], "O45": [10.43, 0.84, 11.08], "O46": [8.97, 2.98, 0.71], "O47": [1.92, 6.05, 10.22], "O48": [5.91, 6.26, 6.28], "O49": [10.16, 6.56, 9.58], "O50": [6.83, 10.48, 4.31], "O51": [2.95, 5.06, 0.72], "O52": [0.26, 1.72, 2.59], "O53": [1.83, -0.13, 8.32], "O54": [3.73, 4.13, 5.65], "O55": [3.91, 1.2, 8.81], "O56": [4.19, 7.27, 2.45], "O57": [6.6, 0.81, 1.16], "O58": [8.64, 1.17, 3.49], "O59": [5.48, 5.11, 3.51], "O60": [5.2, 10.19, 2.43], "O61": [0.64, 0.15, 5.17], "O62": [4.99, 0.52, 6.43], "O63": [2.11, 8.69, 3.16], "O64": [3.95, 9.69, 7.68], "O65": [9.67, 3.47, 4.57], "O66": [7.55, 3.47, 2.97], "O67": [4.72, 9.78, 11.01], "O68": [9.97, 7.06, 2.67], "O69": [0.77, 10.41, 1.72], "O70": [10.16, 0.51, 8.09], "O71": [6.14, -0.03, 8.81], "O72": [5.58, 7.3, 8.75], "O73": [7.81, 8.03, 4.84], "O74": [7.32, 2.53, 5.41], "O75": [7.0, 8.71, 1.55], "O76": [5.14, 3.16, 1.84], "O77": [10.6, 3.35, 6.96], "O78": [6.58, 9.43, 6.66], "O79": [10.43, 9.32, 10.37], "O80": [1.26, 4.31, 5.27], "O81": [3.6, 2.69, 10.92], "O82": [8.03, 4.54, 6.93], "O83": [9.02, 9.62, 2.91], "O84": [6.49, 1.7, 10.66], "O85": [7.12, 8.82, 10.09], "O86": [5.87, 3.34, 7.69], "O87": [8.47, -0.17, 9.84], "O88": [0.91, 5.44, 2.44], "O89": [8.6, 10.68, 0.28], "O90": [8.11, 2.01, 7.83], "Si91": [10.18, 3.81, 0.02], "Si92": [-0.07, 6.49, 1.67], "Si93": [9.51, 10.56, 10.77], "Si94": [2.67, 4.69, 4.55], "Si95": [1.86, 4.35, 1.74], "Si96": [8.36, 2.63, 4.15], "Si97": [4.78, 0.11, 7.95], "Si98": [7.03, 5.05, 3.13], "Si99": [7.62, 9.53, 5.4], "Si100": [3.04, 9.82, 10.88], "Si101": [2.33, 9.36, 8.07], "Si102": [9.25, 5.5, 10.38], "Si103": [1.62, 9.0, 1.64], "Si104": [3.32, 7.76, 3.81], "Si105": [7.16, 7.45, 9.27], "Si106": [10.62, 4.28, 5.64], "Si107": [7.31, 3.11, 6.94], "Si108": [6.72, 6.01, -0.08], "Si109": [2.34, 1.04, 9.47], "Si110": [3.94, 2.45, 2.72], "C111": [2.27, 2.41, 4.19]}}, "gap_in_hse06_ev": 4.31, "gap_in_r2scan_ev": 3.32, "levels": [{"charges": "+3/+2", "above_valence_edge_in_hse06_ev": 0.85, "below_conduction_edge_in_hse06_ev": 3.46, "above_valence_edge_in_r2scan_ev": 0.12}, {"charges": "+2/+1", "above_valence_edge_in_hse06_ev": 3.08, "below_conduction_edge_in_hse06_ev": 1.23, "above_valence_edge_in_r2scan_ev": 2.37}, {"charges": "+1/0", "above_valence_edge_in_hse06_ev": 2.26, "below_conduction_edge_in_hse06_ev": 2.05, "above_valence_edge_in_r2scan_ev": 1.68}, {"charges": "0/−1", "above_valence_edge_in_hse06_ev": 2.75, "below_conduction_edge_in_hse06_ev": 1.56, "above_valence_edge_in_r2scan_ev": 1.92}, {"charges": "−1/−2", "above_valence_edge_in_hse06_ev": 2.7, "below_conduction_edge_in_hse06_ev": 1.61, "above_valence_edge_in_r2scan_ev": 2.08}, {"charges": "−2/−3", "above_valence_edge_in_hse06_ev": 4.58, "below_conduction_edge_in_hse06_ev": -0.27, "above_valence_edge_in_r2scan_ev": 3.64, "notes_on_hse06": ["Here it lies above the conduction edge, so charge −3 is at best metastable."]}, {"charges": "+2/0", "above_valence_edge_in_hse06_ev": 2.67, "below_conduction_edge_in_hse06_ev": 1.64, "above_valence_edge_in_r2scan_ev": 2.02}, {"charges": "0/−2", "above_valence_edge_in_hse06_ev": 2.73, "below_conduction_edge_in_hse06_ev": 1.58, "above_valence_edge_in_r2scan_ev": 2.0}], "vertical_levels": [{"from_charge": "+3", "to_charge": "+2", "above_valence_edge_in_hse06_ev": 3.32, "below_conduction_edge_in_hse06_ev": 0.99}, {"from_charge": "+1", "to_charge": "+2", "above_valence_edge_in_hse06_ev": 0.7, "below_conduction_edge_in_hse06_ev": 3.61}, {"from_charge": "+1", "to_charge": "0", "above_valence_edge_in_hse06_ev": 3.94, "below_conduction_edge_in_hse06_ev": 0.37}, {"from_charge": "0", "to_charge": "+1", "above_valence_edge_in_hse06_ev": 0.77, "below_conduction_edge_in_hse06_ev": 3.54}, {"from_charge": "−1", "to_charge": "0", "above_valence_edge_in_hse06_ev": 0.95, "below_conduction_edge_in_hse06_ev": 3.36}, {"from_charge": "−1", "to_charge": "−2", "above_valence_edge_in_hse06_ev": 4.13, "below_conduction_edge_in_hse06_ev": 0.18}, {"from_charge": "−2", "to_charge": "−1", "above_valence_edge_in_hse06_ev": 1.33, "below_conduction_edge_in_hse06_ev": 2.98}, {"from_charge": "−3", "to_charge": "−2", "above_valence_edge_in_hse06_ev": 1.49, "below_conduction_edge_in_hse06_ev": 2.82}], "u_by_charge_in_hse06_ev": {"+2": 2.23, "+1": -0.82, "0": 0.49, "−1": -0.05, "−2": 1.88}, "states_in_hse06": [{"charge": "+3", "unpaired_electrons": 1, "carriers": "on or beside the defect", "lowest_of_the_charges_tried_at_fermi_levels": "below 0.85 eV", "formation_energy_in_r2scan_ev": -0.05, "correction_included_in_hse06_ev": 1.15, "bonds_of_the_added_C": "O at 1.22, O at 1.25 Å", "atoms_with_most_spin": [{"atom": "C111", "spin": 0.68}, {"atom": "O61", "spin": 0.12, "from_the_added_atom_angstrom": 1.3, "bonds": "C at 1.25, Hf at 2.05 Å"}, {"atom": "O52", "spin": 0.1, "from_the_added_atom_angstrom": 1.2, "bonds": "C at 1.22, Hf at 2.19 Å"}], "unpaired_electrons_tried_in_either_method": [1], "starts": {"HSE06": 1, "r²SCAN": 23}, "largest_force_ev_per_angstrom": 0.026, "relaxed_positions_of_atoms_that_moved_over_0.15_angstrom": {"Hf1": [4.64, 10.72, 4.41], "Hf3": [8.36, 6.19, 6.21], "Hf7": [7.06, 10.6, 2.39], "Hf9": [1.8, 1.66, 0.22], "Hf10": [2.13, 4.13, 10.4], "Hf13": [10.15, 2.45, 8.58], "Hf15": [10.07, 0.03, 2.26], "Hf18": [8.09, 10.79, 7.93], "N25": [1.26, 2.27, 9.6], "N26": [2.62, 0.16, 10.68], "N34": [7.62, 6.34, 10.4], "N40": [0.94, 3.6, 0.54], "O41": [4.24, 1.48, 3.94], "O43": [2.88, 1.57, 1.77], "O45": [10.63, 0.53, 11.99], "O50": [6.71, 10.48, 4.43], "O52": [0.46, 1.6, 3.45], "O53": [1.88, -0.11, 8.17], "O55": [3.91, 1.35, 8.67], "O58": [8.55, 1.2, 3.32], "O60": [5.06, 10.2, 2.49], "O61": [0.9, 0.47, 5.32], "O63": [2.28, 8.6, 3.16], "O67": [4.84, 9.7, 11.01], "O69": [0.76, 10.22, 2.09], "O70": [10.22, 0.38, 8.21], "O72": [5.64, 7.49, 8.83], "O77": [10.74, 3.21, 6.95], "O79": [10.53, 9.48, 10.18], "O80": [1.22, 4.14, 5.12], "O81": [3.43, 2.73, 11.0], "O82": [8.11, 4.37, 6.94], "O83": [8.87, 9.69, 2.9], "O84": [6.31, 1.69, 10.75], "O85": [7.53, 9.16, 9.55], "O87": [8.63, 0.34, 10.15], "O89": [8.79, 10.46, 0.39], "O90": [8.13, 1.83, 7.82], "Si100": [3.17, 9.74, 10.81], "Si105": [7.26, 7.57, 9.19], "Si109": [2.37, 1.03, 9.27], "C111": [1.06, 1.38, 4.48]}}, {"charge": "+2", "unpaired_electrons": 0, "carriers": "on or beside the defect", "lowest_of_the_charges_tried_at_fermi_levels": "above 0.85 eV and below 2.67 eV", "formation_energy_in_r2scan_ev": 0.08, "correction_included_in_hse06_ev": 0.66, "bonds_of_the_added_C": "O at 1.12, Hf at 2.55 Å", "other_minima": [{"uncorrected_energy_over_this_in_hse06_ev": 0.14, "unpaired_electrons": 0}], "unpaired_electrons_tried_in_either_method": [0, 2], "starts": {"HSE06": 2, "r²SCAN": 29}, "largest_force_ev_per_angstrom": 0.04, "relaxed_positions_of_atoms_that_moved_over_0.15_angstrom": {"Hf6": [8.15, 7.49, 2.93], "Hf9": [1.47, 1.24, 0.67], "Hf13": [10.17, 2.5, 8.55], "Hf14": [0.76, 7.87, 10.7], "Hf15": [10.42, -0.05, 3.09], "Hf18": [8.12, 10.82, 8.05], "N25": [1.24, 2.34, 9.47], "N30": [9.73, 4.0, 9.98], "N32": [8.94, 9.99, 6.35], "N34": [7.67, 6.38, 10.43], "N36": [0.71, 7.93, 1.03], "N40": [0.89, 3.37, 0.66], "O43": [2.89, 1.64, 1.85], "O44": [8.07, 7.21, 7.86], "O45": [10.12, 0.46, 12.53], "O46": [8.95, 3.12, 0.62], "O49": [10.19, 6.81, 9.66], "O52": [2.01, 1.83, 5.05], "O57": [6.77, 0.88, 1.19], "O61": [0.27, -0.23, 5.07], "O63": [2.25, 8.74, 3.21], "O69": [1.13, 10.6, 1.9], "O72": [5.61, 7.46, 8.84], "O75": [6.91, 8.57, 1.75], "O77": [10.71, 3.23, 6.87], "O79": [10.53, 9.58, 10.57], "O82": [8.08, 4.37, 6.94], "O84": [6.33, 1.72, 10.72], "O85": [7.5, 9.19, 9.45], "O87": [8.64, 0.32, 10.29], "O89": [8.26, 10.17, 0.26], "O90": [8.1, 1.87, 7.9], "Si93": [9.38, 10.51, 11.19], "Si102": [9.3, 5.68, 10.39], "Si103": [1.74, 9.09, 1.72], "Si105": [7.23, 7.58, 9.19], "Si107": [7.32, 2.96, 6.98], "C111": [1.24, 1.67, 4.25]}}, {"charge": "+1", "unpaired_electrons": 1, "carriers": "on or beside the defect", "formation_energy_in_r2scan_ev": 2.44, "correction_included_in_hse06_ev": 0.23, "bonds_of_the_added_C": "O at 1.18, Hf at 2.45 Å", "atoms_with_most_spin": [{"atom": "C111", "spin": 0.48}, {"atom": "O52", "spin": 0.19, "from_the_added_atom_angstrom": 1.2, "bonds": "C at 1.18, Hf at 2.30 Å"}], "unpaired_electrons_tried_in_either_method": [1], "starts": {"HSE06": 2, "r²SCAN": 31}, "largest_force_ev_per_angstrom": 0.014, "relaxed_positions_of_atoms_that_moved_over_0.15_angstrom": {"Hf9": [1.4, 1.29, 0.76], "Hf13": [10.17, 2.48, 8.52], "Hf18": [8.1, 10.81, 8.02], "N25": [1.26, 2.36, 9.4], "N30": [9.64, 3.97, 9.93], "N32": [8.95, 10.02, 6.31], "N34": [7.65, 6.38, 10.4], "N39": [10.03, 5.64, 0.26], "O44": [8.05, 7.21, 7.84], "O45": [10.11, 0.39, 12.38], "O46": [8.99, 3.12, 0.64], "O49": [10.18, 6.73, 9.56], "O52": [0.67, 2.05, 4.09], "O57": [6.82, 0.9, 1.18], "O61": [0.46, -0.29, 5.11], "O69": [1.1, 10.55, 1.9], "O72": [5.6, 7.45, 8.82], "O75": [6.92, 8.59, 1.79], "O77": [10.68, 3.21, 6.84], "O79": [10.42, 9.43, 10.47], "O82": [8.05, 4.38, 6.95], "O84": [6.35, 1.74, 10.72], "O85": [7.47, 9.18, 9.42], "O87": [8.6, 0.28, 10.24], "O89": [8.23, 10.13, 0.22], "O90": [8.09, 1.85, 7.86], "Si91": [10.17, 3.94, -0.07], "Si93": [9.34, 10.43, 11.11], "Si102": [9.26, 5.66, 10.33], "Si105": [7.21, 7.58, 9.17], "Si107": [7.3, 2.96, 6.97], "C111": [0.8, 2.25, 2.93]}}, {"charge": "0", "unpaired_electrons": 0, "carriers": "on or beside the defect", "lowest_of_the_charges_tried_at_fermi_levels": "above 2.67 eV and below 2.73 eV", "formation_energy_in_r2scan_ev": 4.12, "bonds_of_the_added_C": "O at 1.24, Si at 2.02, Hf at 2.38 Å", "other_minima": [{"uncorrected_energy_over_this_in_hse06_ev": 0.17, "unpaired_electrons": 0}], "unpaired_electrons_tried_in_either_method": [0, 2], "starts": {"HSE06": 2, "r²SCAN": 37}, "largest_force_ev_per_angstrom": 0.024, "relaxed_positions_of_atoms_that_moved_over_0.15_angstrom": {"Hf9": [1.33, 1.25, 0.72], "Hf13": [10.18, 2.49, 8.51], "Hf15": [10.62, 0.26, 3.12], "Hf18": [8.11, 10.82, 8.01], "N25": [1.26, 2.37, 9.38], "N27": [3.06, 3.99, 3.09], "N30": [9.58, 3.98, 9.89], "N32": [8.97, 10.05, 6.3], "N34": [7.62, 6.38, 10.4], "N39": [10.03, 5.62, 0.23], "N40": [0.86, 3.36, 0.37], "O43": [2.91, 1.81, 1.73], "O44": [8.05, 7.2, 7.84], "O45": [10.04, 0.34, 12.41], "O46": [8.95, 3.12, 0.61], "O49": [10.17, 6.74, 9.57], "O51": [2.84, 4.77, 0.78], "O52": [0.59, 2.18, 3.96], "O57": [6.83, 0.88, 1.16], "O61": [0.47, -0.16, 5.08], "O65": [9.57, 3.62, 4.56], "O69": [1.12, 10.55, 1.86], "O72": [5.59, 7.45, 8.82], "O75": [6.92, 8.61, 1.82], "O77": [10.67, 3.22, 6.83], "O79": [10.43, 9.41, 10.5], "O81": [3.5, 2.63, 10.81], "O83": [9.14, 9.72, 2.81], "O84": [6.35, 1.74, 10.71], "O85": [7.47, 9.17, 9.4], "O87": [8.61, 0.26, 10.24], "O88": [0.88, 5.3, 2.4], "O89": [8.18, 10.08, 0.18], "O90": [8.09, 1.86, 7.84], "Si91": [10.14, 3.93, -0.12], "Si93": [9.31, 10.38, 11.11], "Si95": [1.69, 3.98, 1.88], "Si102": [9.24, 5.66, 10.32], "Si105": [7.21, 7.57, 9.16], "C111": [0.84, 2.37, 2.76]}}, {"charge": "−1", "unpaired_electrons": 1, "carriers": "on or beside the defect", "formation_energy_in_r2scan_ev": 6.04, "correction_included_in_hse06_ev": -0.07, "bonds_of_the_added_C": "N at 1.38, Si at 1.79, Si at 1.81 Å", "atoms_with_most_spin": [{"atom": "C111", "spin": 0.58}, {"atom": "N27", "spin": 0.15, "from_the_added_atom_angstrom": 1.4, "bonds": "C at 1.38, Si at 1.71, Hf at 2.24, Hf at 2.53 Å"}], "other_minima": [{"uncorrected_energy_over_this_in_hse06_ev": 0.22, "unpaired_electrons": 1}], "unpaired_electrons_tried_in_either_method": [1, 3], "starts": {"HSE06": 2, "r²SCAN": 31}, "largest_force_ev_per_angstrom": 0.022, "relaxed_positions_of_atoms_that_moved_over_0.15_angstrom": {"Hf1": [4.54, 10.61, 4.27], "Hf3": [8.25, 6.35, 6.02], "Hf4": [5.13, 2.95, 9.77], "Hf5": [-0.13, 10.36, 7.02], "Hf6": [7.96, 7.79, 2.75], "Hf7": [7.2, 11.06, 2.88], "Hf8": [7.22, -1.31, 11.56], "Hf9": [1.55, 1.38, 1.29], "Hf11": [4.99, 8.35, 1.15], "Hf14": [0.71, 7.77, 10.43], "Hf16": [7.26, 2.43, 0.43], "Hf18": [7.95, 11.25, 8.17], "Hf19": [4.57, 4.22, 1.12], "Hf20": [4.74, 7.86, 6.57], "N21": [1.2, 8.68, 7.21], "N22": [6.07, 3.98, 11.48], "N23": [5.16, 6.77, -0.26], "N25": [1.43, 2.39, 9.46], "N26": [2.63, 0.26, 11.18], "N27": [3.29, 2.87, 2.38], "N29": [2.68, 8.68, 9.76], "N30": [9.73, 3.95, 9.96], "N32": [8.73, 10.06, 6.68], "N33": [3.22, 6.61, 7.47], "N35": [3.98, 8.75, 4.88], "N36": [0.7, 7.93, 0.74], "N37": [3.11, 9.2, 0.77], "N38": [7.25, 6.14, 1.53], "O41": [5.7, 1.33, 3.69], "O42": [7.62, 5.93, 4.0], "O43": [3.56, 0.4, 2.91], "O44": [8.03, 7.18, 7.75], "O45": [10.77, 0.59, 11.56], "O46": [9.13, 2.95, 0.56], "O47": [1.82, 6.05, 10.09], "O48": [5.73, 6.18, 6.16], "O49": [10.07, 6.69, 9.53], "O50": [6.67, 10.58, 4.87], "O51": [2.83, 5.21, 0.71], "O52": [0.5, 1.7, 2.91], "O53": [1.79, -0.16, 8.57], "O54": [3.79, 3.98, 5.64], "O56": [4.24, 7.25, 2.6], "O57": [7.37, 0.53, 1.21], "O58": [8.82, 1.33, 3.71], "O59": [5.43, 4.65, 2.86], "O60": [5.69, 9.69, 2.72], "O61": [0.28, -0.14, 5.44], "O62": [4.12, 0.55, 6.19], "O63": [1.95, 8.45, 3.14], "O65": [9.71, 3.74, 4.5], "O66": [7.71, 3.54, 2.86], "O67": [4.95, 9.66, 11.21], "O68": [9.78, 7.38, 2.48], "O69": [0.92, 10.44, 1.91], "O70": [10.15, 0.61, 8.35], "O71": [6.09, 0.35, 7.97], "O72": [5.53, 7.1, 8.66], "O73": [7.9, 8.18, 4.87], "O74": [7.41, 2.69, 5.43], "O75": [7.11, 8.65, 1.01], "O76": [5.38, 2.22, 1.35], "O78": [6.31, 8.98, 6.78], "O79": [10.74, 9.49, 9.75], "O80": [1.33, 4.45, 5.56], "O81": [3.63, 2.86, 11.12], "O83": [8.79, 9.87, 2.96], "O84": [6.51, 1.58, 10.37], "O85": [7.23, 8.87, 9.53], "O87": [8.57, -0.01, 10.34], "O88": [0.75, 5.75, 2.4], "O89": [9.31, 9.76, 0.13], "O90": [8.22, 2.15, 7.92], "Si91": [10.23, 3.94, -0.04], "Si92": [-0.21, 6.75, 1.55], "Si93": [9.88, 10.41, 10.76], "Si95": [1.65, 4.62, 1.72], "Si96": [8.42, 2.85, 4.16], "Si97": [4.54, 0.23, 7.69], "Si98": [6.98, 5.05, 2.8], "Si99": [7.45, 9.47, 5.78], "Si100": [3.29, 9.8, 11.05], "Si101": [2.36, 9.37, 8.23], "Si105": [7.11, 7.33, 9.05], "Si109": [2.35, 1.0, 9.67], "Si110": [4.52, 1.71, 2.65], "C111": [2.57, 3.84, 3.05]}}, {"charge": "−2", "unpaired_electrons": 0, "carriers": "on or beside the defect", "lowest_of_the_charges_tried_at_fermi_levels": "above 2.73 eV", "formation_energy_in_r2scan_ev": 8.12, "correction_included_in_hse06_ev": 0.14, "bonds_of_the_added_C": "N at 1.46, Si at 1.77, Si at 1.79, Hf at 2.33 Å", "other_minima": [{"uncorrected_energy_over_this_in_hse06_ev": 0.15, "unpaired_electrons": 0}, {"uncorrected_energy_over_this_in_hse06_ev": 0.66, "unpaired_electrons": 0}], "unpaired_electrons_tried_in_either_method": [0, 2], "starts": {"HSE06": 3, "r²SCAN": 44}, "largest_force_ev_per_angstrom": 0.032, "relaxed_positions_of_atoms_that_moved_over_0.15_angstrom": {"Hf1": [4.72, 10.5, 4.4], "Hf2": [4.49, 4.84, 7.14], "Hf3": [8.27, 6.34, 6.01], "Hf5": [-0.09, 10.34, 7.05], "Hf6": [7.91, 7.83, 2.74], "Hf7": [7.28, 11.06, 2.88], "Hf8": [7.2, -1.28, 11.52], "Hf9": [1.45, 1.46, 1.24], "Hf11": [5.01, 8.35, 1.15], "Hf14": [0.66, 7.77, 10.41], "Hf15": [10.58, 0.03, 3.42], "Hf16": [7.21, 2.48, 0.52], "Hf18": [7.98, 11.27, 8.12], "Hf19": [4.36, 4.01, 1.38], "Hf20": [4.74, 7.8, 6.57], "N21": [1.22, 8.67, 7.21], "N22": [5.95, 4.0, 11.59], "N23": [5.16, 6.91, -0.33], "N25": [1.42, 2.39, 9.46], "N26": [2.58, 0.25, 11.19], "N27": [3.18, 2.59, 2.43], "N29": [2.67, 8.69, 9.78], "N30": [9.7, 3.97, 9.96], "N32": [8.78, 9.98, 6.75], "N33": [3.2, 6.56, 7.45], "N34": [7.48, 6.07, 10.27], "N35": [3.94, 8.69, 4.9], "N36": [0.69, 7.96, 0.72], "N37": [3.13, 9.2, 0.79], "N38": [7.16, 6.19, 1.55], "N39": [9.89, 5.65, 0.26], "O41": [5.75, 1.26, 3.71], "O42": [7.61, 5.94, 4.01], "O43": [3.72, 0.12, 3.06], "O44": [7.97, 7.16, 7.74], "O45": [10.71, 0.62, 11.46], "O46": [9.09, 2.98, 0.55], "O47": [1.77, 6.06, 10.03], "O48": [5.69, 6.1, 6.15], "O49": [9.99, 6.72, 9.55], "O50": [6.85, 10.65, 4.92], "O51": [2.82, 5.22, 0.62], "O52": [0.4, 1.72, 2.85], "O53": [1.81, -0.16, 8.57], "O54": [3.74, 3.93, 5.62], "O57": [7.42, 0.55, 1.22], "O58": [8.83, 1.35, 3.76], "O59": [5.44, 4.59, 2.93], "O60": [5.93, 9.49, 2.87], "O61": [0.3, -0.13, 5.47], "O62": [4.21, 0.52, 6.24], "O63": [1.92, 8.43, 3.13], "O65": [9.69, 3.76, 4.52], "O66": [7.73, 3.56, 2.84], "O67": [4.94, 9.73, 11.24], "O68": [9.74, 7.38, 2.46], "O69": [0.95, 10.47, 1.9], "O70": [10.16, 0.64, 8.32], "O71": [6.11, 0.28, 8.08], "O72": [5.49, 7.09, 8.62], "O73": [7.99, 8.18, 4.87], "O74": [7.37, 2.74, 5.41], "O75": [7.13, 8.68, 0.95], "O76": [5.32, 2.06, 1.38], "O78": [6.27, 8.98, 6.66], "O79": [10.73, 9.49, 9.68], "O80": [1.32, 4.46, 5.53], "O81": [3.57, 2.82, 11.15], "O83": [8.88, 9.88, 2.94], "O84": [6.51, 1.65, 10.44], "O85": [7.18, 8.81, 9.56], "O87": [8.54, -0.03, 10.27], "O88": [0.78, 5.79, 2.36], "O89": [9.31, 9.77, 0.08], "O90": [8.23, 2.17, 7.88], "Si91": [10.2, 3.96, -0.04], "Si92": [-0.22, 6.77, 1.54], "Si93": [9.86, 10.41, 10.69], "Si95": [1.68, 4.64, 1.71], "Si96": [8.41, 2.86, 4.16], "Si97": [4.56, 0.2, 7.76], "Si98": [6.96, 5.07, 2.81], "Si99": [7.53, 9.45, 5.79], "Si100": [3.27, 9.81, 11.08], "Si101": [2.37, 9.36, 8.25], "Si102": [9.14, 5.59, 10.32], "Si104": [3.22, 7.64, 3.77], "Si105": [7.07, 7.29, 9.06], "Si108": [6.57, 5.95, -0.08], "Si109": [2.35, 1.0, 9.68], "Si110": [4.48, 1.51, 2.69], "C111": [2.65, 3.84, 2.95]}}, {"charge": "−3", "unpaired_electrons": 1, "carriers": "on or beside the defect", "formation_energy_in_r2scan_ev": 11.76, "correction_included_in_hse06_ev": 0.77, "bonds_of_the_added_C": "Si at 1.73, Hf at 2.13, Hf at 2.29 Å", "atoms_with_most_spin": [{"atom": "C111", "spin": 0.71}], "unpaired_electrons_tried_in_either_method": [1], "starts": {"HSE06": 1, "r²SCAN": 42}, "largest_force_ev_per_angstrom": 0.017, "relaxed_positions_of_atoms_that_moved_over_0.15_angstrom": {"Hf1": [5.12, 10.17, 4.86], "Hf2": [4.28, 4.72, 7.21], "Hf3": [8.43, 6.3, 6.03], "Hf4": [5.26, 3.06, 9.99], "Hf5": [-0.13, 10.39, 7.17], "Hf6": [7.98, 7.83, 2.84], "Hf7": [7.21, 10.84, 2.69], "Hf8": [7.09, -1.24, 11.52], "Hf9": [1.3, 1.48, 1.28], "Hf10": [2.31, 4.04, 10.56], "Hf11": [5.04, 8.43, 1.31], "Hf12": [3.78, 6.71, 9.81], "Hf13": [10.49, 2.68, 8.59], "Hf14": [0.6, 7.71, 10.42], "Hf15": [10.48, 0.1, 3.49], "Hf16": [7.48, 2.5, 0.56], "Hf18": [7.98, 11.42, 8.2], "Hf19": [4.42, 3.66, 1.59], "Hf20": [4.71, 7.65, 6.7], "N21": [1.2, 8.74, 7.23], "N22": [6.06, 4.0, 11.69], "N25": [1.48, 2.42, 9.55], "N26": [2.57, 0.18, 11.15], "N27": [2.82, 4.07, 2.95], "N28": [2.47, 6.31, 4.71], "N29": [2.52, 8.62, 9.83], "N31": [3.97, 4.62, 9.34], "N32": [8.75, 9.96, 7.01], "N33": [3.12, 6.53, 7.56], "N34": [7.48, 6.05, 10.28], "N35": [3.82, 8.6, 5.08], "N36": [0.72, 8.09, 0.74], "N37": [3.17, 9.31, 0.89], "N38": [7.2, 6.25, 1.62], "N39": [10.0, 5.77, 0.19], "N40": [1.05, 3.66, 0.62], "O41": [5.35, 0.61, 3.78], "O42": [7.57, 6.02, 4.11], "O43": [5.56, -0.39, 1.62], "O44": [7.85, 7.16, 7.67], "O45": [10.7, 0.43, 11.42], "O46": [9.31, 3.12, 0.73], "O48": [5.47, 5.93, 6.22], "O49": [9.98, 6.64, 9.4], "O50": [7.21, 10.68, 4.9], "O51": [3.12, 5.11, 0.7], "O52": [0.25, 1.8, 2.89], "O53": [1.81, -0.13, 8.58], "O54": [3.31, 3.93, 5.74], "O56": [4.13, 7.3, 2.66], "O57": [7.87, 0.58, 1.13], "O58": [8.6, 1.32, 3.69], "O59": [5.45, 4.63, 3.0], "O60": [6.15, 9.04, 3.29], "O61": [0.12, -0.07, 5.57], "O62": [4.33, 0.42, 6.36], "O63": [1.89, 8.5, 3.2], "O64": [3.9, 9.65, 7.86], "O65": [9.41, 3.59, 4.88], "O66": [7.79, 3.69, 2.89], "O67": [4.87, 9.52, 10.84], "O68": [9.82, 7.32, 2.52], "O69": [0.91, 10.53, 2.03], "O70": [10.17, 0.76, 8.37], "O71": [6.12, 0.12, 8.23], "O72": [5.46, 7.16, 8.68], "O73": [8.34, 8.19, 5.0], "O74": [7.06, 2.73, 5.37], "O75": [7.16, 8.87, 1.13], "O76": [5.89, 2.13, 1.79], "O77": [11.02, 3.49, 6.95], "O78": [6.19, 9.01, 6.3], "O79": [10.67, 9.42, 9.52], "O80": [0.97, 4.11, 4.77], "O81": [3.75, 2.72, 11.2], "O83": [8.92, 9.83, 2.9], "O84": [6.68, 1.69, 10.46], "O85": [7.23, 8.77, 9.61], "O87": [8.51, -0.07, 10.28], "O88": [0.94, 5.88, 2.26], "O89": [9.25, 9.53, -0.09], "O90": [8.23, 2.24, 7.75], "Si91": [10.33, 4.08, -0.01], "Si92": [-0.13, 6.86, 1.54], "Si93": [9.81, 10.26, 10.62], "Si94": [2.49, 4.6, 4.49], "Si95": [1.88, 4.71, 1.73], "Si96": [8.21, 2.8, 4.2], "Si97": [4.57, 0.13, 7.9], "Si98": [6.94, 5.13, 2.87], "Si99": [7.72, 9.44, 5.82], "Si100": [3.26, 9.77, 11.06], "Si101": [2.32, 9.37, 8.32], "Si102": [9.15, 5.59, 10.28], "Si103": [1.7, 9.11, 1.7], "Si104": [3.13, 7.63, 3.87], "Si105": [7.07, 7.28, 9.09], "Si108": [6.59, 5.97, 0.01], "Si109": [2.39, 1.0, 9.72], "Si110": [4.83, 0.92, 2.25], "C111": [3.31, 1.69, 1.94]}}]}